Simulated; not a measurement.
{"material": "amorphous Sc₀.₇Mg₀.₃O₁.₃₅ on 4H-SiC", "family": "amorphous insulators on GaN and silicon carbide", "design": {"channel": "4H-SiC", "host": "Sc", "guest": "Mg", "share": 0.3, "nitrogen": 0}, "what": "one cell of amorphous Sc₀.₇Mg₀.₃O₁.₃₅", "formula": "Mg14Sc34O65", "method": "Quenched from the melt with the learned potential PET-MAD, which also gave the vibrations, and relaxed with its cell in r²SCAN (our DFT code). The gap with vibrations is from one snapshot, so its difference from the gap at rest is noisy. A gap is at Γ. It passes over one filled level for every 20 anions, and up to as many empty ones that are spread over fewer than ten atoms. Our DFT code is version 0.2.0, and VASP is version 6.6.1, in our patched build r10. PET-MAD gives forces in two ways, as the gradient of its energy and by a quicker direct prediction, which needn't agree with it. This cell was quenched with the gradient, and the glasses in the method's own check against measurements with the direct forces. The optical permittivity is from r²SCAN in VASP.", "check_against_measurements": {"summary": "Barriers for holes were compared with 18 photoemission values from three groups, mostly of simple oxides on GaN. A change of insulator within one group's values was 0.63 eV off, against 1.03 eV for predicting no change, but among the metal oxides alone it was hardly better than predicting no change. Barriers for electrons failed the same check (1.6 eV off, no better than no change), and oxynitrides, the interface's own dipole and the other properties are unchecked.", "properties": {"barrier for holes": {"bar": "missed, with an error in a change of 0.63 eV, where 0.5 was allowed and predicting no change gives 1.03", "least_change_taken_as_resolved": "0.65 eV"}}, "failed": {"barrier for electrons": "an error in a change of 1.63 eV, against a bar of 0.50 and 1.60 for predicting no change"}}, "known_limit": "Against 12 measured cases on GaN and SiC, ten of this method's conduction edges were within about 0.8 eV, as often high as low. MgO's was about 3 eV too low, and that of an oxide of Al and Ti 1.5 eV too high. So a change in the barrier for electrons between insulators was no better than predicting none.", "caveats": ["By our own rule, a cell is partly crystallised if its cations' strongest Bragg peak is over half a perfect crystal's. Glassy ones have 0.15 to 0.4 of it, and some lie between.", "The hybrid's gaps of these glasses can miss those of real films by about 2 eV either way. Silica's is 9.9 eV against a measured 8.9 (Afanas'ev and Stesmans, 2000), and MgO's barriers on GaN are 2.3 eV for holes and 0.1 for electrons, against a measured 1.2 and 2.8 (Supardan and colleagues, 2019)."], "quench_ps": 14.1, "partly_crystallised": false, "density_g_cm3": 3.481, "optical_permittivity_zz": 3.847, "gap_ev": {"r2scan": 4.319, "hse06": 5.386, "dielectric_dependent_pbe0": 6.224, "dielectric_dependent_pbe0_with_vibrations": 5.998}, "cations": {"Mg": {"anions_around": 4.786, "median_bond_angstrom": 2.035}, "Sc": {"anions_around": 5.853, "median_bond_angstrom": 2.103}}, "largest_force_left_ev_angstrom": 0.019, "structure_from_learned_potential": {"lattice_angstrom": [[11.191, 0.0, 0.0], [0.0, 11.191, 0.0], [0.0, 0.0, 11.191]], "sites_fractional": [["O", 0.7986, 0.1252, 0.7777], ["O", 0.9504, 0.897, 0.7281], ["O", 0.3419, 0.9176, 0.3124], ["O", 0.6196, 0.546, 0.9428], ["Sc", 0.1889, 0.0456, 0.0014], ["Sc", 0.7583, 0.9466, 0.4337], ["Mg", 0.5356, 0.0597, 0.6686], ["Sc", 0.6123, 0.5813, 0.7487], ["O", 0.4794, 0.2419, 0.2311], ["Sc", 0.9662, 0.0669, 0.8126], ["O", 0.949, 0.1439, 0.2236], ["Sc", 0.3813, 0.0749, 0.2189], ["Sc", 0.7907, 0.8154, 0.6919], ["O", 0.4739, 0.4836, 0.6745], ["O", 0.5487, 0.0161, 0.1831], ["Sc", 0.6948, 0.0656, 0.9023], ["Mg", 0.0044, 0.7797, 0.401], ["O", 0.2304, 0.3294, 0.6253], ["O", 0.0853, 0.2362, 0.4257], ["Mg", 0.3699, 0.7399, 0.3391], ["O", 0.7928, 0.5109, 0.4089], ["Mg", 0.0547, 0.0654, 0.4652], ["O", 0.5873, 0.2075, 0.9732], ["Sc", 0.5673, 0.3859, 0.004], ["O", 0.244, 0.3615, 0.3047], ["O", 0.1898, 0.0878, 0.2008], ["Sc", 0.0411, 0.3322, 0.5964], ["Sc", 0.418, 0.4082, 0.29], ["O", 0.1362, 0.3432, 0.0722], ["O", 0.0403, 0.2106, 0.7314], ["O", 0.6377, 0.7824, 0.0418], ["O", 0.8721, 0.2984, 0.5351], ["O", 0.19, 0.5875, 0.0764], ["Sc", 0.0321, 0.7352, 0.1479], ["O", 0.5193, 0.7445, 0.7493], ["O", 0.7851, 0.6548, 0.7979], ["O", 0.7677, 0.9217, 0.253], ["O", 0.4235, 0.9431, 0.6146], ["O", 0.9238, 0.382, 0.9381], ["Sc", 0.8954, 0.9854, 0.1487], ["Sc", 0.6375, 0.1739, 0.163], ["Sc", 0.5361, 0.8061, 0.5734], ["Sc", 0.1115, 0.5875, 0.719], ["Sc", 0.6043, 0.8561, 0.2152], ["O", 0.6781, 0.9323, 0.6054], ["O", 0.9625, 0.4798, 0.6685], ["O", 0.7284, 0.8811, 0.8565], ["O", 0.16, 0.5508, 0.506], ["Sc", 0.1076, 0.2517, 0.2286], ["O", 0.8487, 0.7956, 0.4808], ["Sc", 0.8492, 0.5211, 0.2378], ["Sc", 0.5696, 0.6222, 0.1084], ["Sc", 0.1687, 0.5559, 0.3314], ["O", 0.9284, 0.8488, 0.0142], ["O", 0.4536, 0.4776, 0.1246], ["O", 0.7188, 0.3466, 0.118], ["O", 0.6203, 0.1788, 0.5679], ["Sc", 0.2964, 0.7367, 0.0828], ["Mg", 0.8114, 0.4573, 0.5692], ["O", 0.1936, 0.0715, 0.5798], ["Sc", 0.7976, 0.7347, 0.9618], ["Sc", 0.4235, 0.1696, 0.9053], ["O", 0.7035, 0.1808, 0.3317], ["Mg", 0.2886, 0.4369, 0.0331], ["O", 0.3782, 0.123, 0.415], ["O", 0.9417, 0.3648, 0.2319], ["O", 0.3551, 0.5629, 0.356], ["Sc", 0.3457, 0.5547, 0.5454], ["O", 0.4519, 0.7376, 0.1806], ["O", 0.3604, 0.0585, 0.0368], ["O", 0.1613, 0.8547, 0.0489], ["Sc", 0.7234, 0.6744, 0.4184], ["Mg", 0.3368, 0.7384, 0.7554], ["O", 0.7038, 0.4224, 0.7062], ["O", 0.1639, 0.7685, 0.7277], ["Mg", 0.2367, 0.1667, 0.7135], ["O", 0.1345, 0.9841, 0.8317], ["O", 0.1579, 0.4468, 0.8554], ["O", 0.3731, 0.7696, 0.9284], ["O", 0.9931, 0.6273, 0.2993], ["Sc", 0.5358, 0.8446, 0.8958], ["Mg", 0.3226, 0.4152, 0.7709], ["Sc", 0.0694, 0.8201, 0.8776], ["Mg", 0.7892, 0.1603, 0.6077], ["Mg", 0.1723, 0.9124, 0.2674], ["Mg", 0.8481, 0.481, 0.8089], ["O", 0.0199, 0.6446, 0.8711], ["O", 0.6916, 0.6358, 0.2353], ["O", 0.1998, 0.73, 0.262], ["Sc", 0.8683, 0.2328, 0.3649], ["Mg", 0.1161, 0.9129, 0.6486], ["O", 0.8814, 0.07, 0.4787], ["O", 0.6014, 0.8211, 0.3968], ["Sc", 0.8768, 0.2669, 0.0777], ["O", 0.4056, 0.3633, 0.9213], ["O", 0.779, 0.1024, 0.0592], ["O", 0.1231, 0.8986, 0.4613], ["O", 0.3804, 0.7292, 0.5209], ["Mg", 0.5433, 0.2004, 0.408], ["Sc", 0.313, 0.9679, 0.485], ["O", 0.6657, 0.6641, 0.5861], ["O", 0.4506, 0.3504, 0.466], ["O", 0.0025, 0.8768, 0.2498], ["Sc", 0.544, 0.327, 0.638], ["O", 0.2856, 0.5781, 0.7155], ["O", 0.9053, 0.6108, 0.0792], ["Sc", 0.2722, 0.2588, 0.4655], ["Sc", 0.0902, 0.285, 0.9001], ["Sc", 0.0445, 0.5156, 0.9935], ["O", 0.5287, 0.0175, 0.8437], ["O", 0.0086, 0.1341, 0.9793], ["O", 0.429, 0.2093, 0.7198], ["O", 0.2394, 0.1876, 0.8852]]}, "structure_after_r2scan": {"lattice_angstrom": [[11.245, -0.334, -0.131], [-0.334, 11.115, 0.357], [-0.131, 0.357, 11.123]], "sites_fractional": [["O", 0.8045, 0.1282, 0.7763], ["O", 0.9521, 0.8986, 0.7245], ["O", 0.3423, 0.918, 0.3201], ["O", 0.6247, 0.5544, 0.9508], ["Sc", 0.1885, 0.0467, 0.001], ["Sc", 0.7539, 0.96, 0.4193], ["Mg", 0.5201, 0.0606, 0.6694], ["Sc", 0.6117, 0.5801, 0.7482], ["O", 0.4997, 0.2499, 0.2324], ["Sc", 0.9655, 0.0645, 0.8072], ["O", 0.9496, 0.1479, 0.2251], ["Sc", 0.3847, 0.0807, 0.2252], ["Sc", 0.7869, 0.8213, 0.6838], ["O", 0.4688, 0.4821, 0.6753], ["O", 0.5443, 0.0189, 0.1897], ["Sc", 0.6949, 0.0778, 0.9024], ["Mg", 0.9924, 0.7811, 0.3991], ["O", 0.2412, 0.3312, 0.6248], ["O", 0.0856, 0.236, 0.4245], ["Mg", 0.3693, 0.7396, 0.3363], ["O", 0.7799, 0.5135, 0.4139], ["Mg", 0.0562, 0.0626, 0.4634], ["O", 0.593, 0.2161, 0.9746], ["Sc", 0.5677, 0.3878, 0.0201], ["O", 0.2655, 0.3275, 0.2996], ["O", 0.1913, 0.0817, 0.2018], ["Sc", 0.0579, 0.3541, 0.578], ["Sc", 0.4223, 0.4103, 0.2931], ["O", 0.1219, 0.3327, 0.074], ["O", 0.0465, 0.2158, 0.7286], ["O", 0.6327, 0.7938, 0.036], ["O", 0.8814, 0.3026, 0.5319], ["O", 0.1906, 0.5687, 0.1044], ["Sc", 0.0206, 0.7436, 0.1433], ["O", 0.5219, 0.736, 0.7461], ["O", 0.7916, 0.6595, 0.7963], ["O", 0.7693, 0.9281, 0.241], ["O", 0.4145, 0.9222, 0.6315], ["O", 0.9249, 0.3813, 0.9371], ["Sc", 0.9029, 0.9941, 0.135], ["Sc", 0.6466, 0.1696, 0.1715], ["Sc", 0.5357, 0.8029, 0.5662], ["Sc", 0.1112, 0.5872, 0.7437], ["Sc", 0.6034, 0.8588, 0.2068], ["O", 0.6734, 0.9397, 0.5898], ["O", 0.9693, 0.4848, 0.6747], ["O", 0.7253, 0.8818, 0.8441], ["O", 0.1471, 0.5054, 0.4843], ["Sc", 0.1173, 0.2399, 0.2322], ["O", 0.843, 0.8028, 0.4764], ["Sc", 0.8357, 0.5186, 0.24], ["Sc", 0.5581, 0.6308, 0.1031], ["Sc", 0.1584, 0.5558, 0.3094], ["O", 0.925, 0.8511, 0.0064], ["O", 0.4478, 0.4795, 0.1218], ["O", 0.7301, 0.352, 0.1344], ["O", 0.6198, 0.1883, 0.5784], ["Sc", 0.291, 0.7323, 0.0789], ["Mg", 0.8176, 0.451, 0.5723], ["O", 0.2023, 0.0749, 0.5744], ["Sc", 0.7864, 0.7348, 0.9582], ["Sc", 0.4261, 0.1741, 0.9071], ["O", 0.7122, 0.1585, 0.3468], ["Mg", 0.2851, 0.4294, 0.0302], ["O", 0.3915, 0.1168, 0.4242], ["O", 0.9508, 0.3793, 0.2363], ["O", 0.3444, 0.557, 0.3504], ["Sc", 0.3313, 0.5383, 0.54], ["O", 0.4456, 0.7422, 0.177], ["O", 0.3593, 0.0616, 0.0424], ["O", 0.1597, 0.8491, 0.0379], ["Sc", 0.7177, 0.6775, 0.4166], ["Mg", 0.3388, 0.7432, 0.7354], ["O", 0.7038, 0.4277, 0.7077], ["O", 0.1631, 0.7702, 0.7295], ["Mg", 0.2228, 0.1601, 0.7233], ["O", 0.1419, 0.9937, 0.8218], ["O", 0.1703, 0.4526, 0.8741], ["O", 0.373, 0.7565, 0.9232], ["O", 0.9845, 0.6331, 0.3], ["Sc", 0.5356, 0.8432, 0.8829], ["Mg", 0.3234, 0.4169, 0.7748], ["Sc", 0.0685, 0.8217, 0.8739], ["Mg", 0.7868, 0.1557, 0.6034], ["Mg", 0.1735, 0.9097, 0.2735], ["Mg", 0.85, 0.4878, 0.8093], ["O", 0.031, 0.6417, 0.8902], ["O", 0.6816, 0.6369, 0.2316], ["O", 0.1971, 0.7338, 0.2568], ["Sc", 0.8833, 0.2333, 0.3705], ["Mg", 0.1157, 0.9162, 0.649], ["O", 0.8877, 0.0694, 0.485], ["O", 0.598, 0.8183, 0.3885], ["Sc", 0.8812, 0.2765, 0.0882], ["O", 0.4126, 0.3641, 0.9251], ["O", 0.7808, 0.1139, 0.0589], ["O", 0.1209, 0.8971, 0.4616], ["O", 0.3763, 0.7221, 0.5155], ["Mg", 0.554, 0.2049, 0.4128], ["Sc", 0.3124, 0.9583, 0.4899], ["O", 0.6615, 0.6718, 0.5864], ["O", 0.4573, 0.3498, 0.4688], ["O", 0.0031, 0.8817, 0.2425], ["Sc", 0.5417, 0.3299, 0.641], ["O", 0.2776, 0.5779, 0.702], ["O", 0.8981, 0.6078, 0.0797], ["Sc", 0.2817, 0.2439, 0.4759], ["Sc", 0.0839, 0.2866, 0.8962], ["Sc", 0.0398, 0.5074, 0.0172], ["O", 0.5299, 0.0222, 0.8481], ["O", 0.0104, 0.1167, 0.9781], ["O", 0.4232, 0.2021, 0.7199], ["O", 0.2384, 0.2014, 0.8921]]}, "run_times": ["r²SCAN and HSE06 on the channel's crystal in our DFT code (8 atoms): 8 s on 16 vCPUs (Intel Xeon).", "melt and quench of the insulator on the channel with PET-MAD, 10 runs (281 atoms): 958 to 2,313 s each on 16 vCPUs (AMD EPYC, Intel Xeon).", "r²SCAN relaxation of the stack in our DFT code, 10 runs (377 atoms): 169 to 602 s each on 16 vCPUs (AMD EPYC, Intel Xeon).", "melt, quench and vibrations of the glass with PET-MAD, on its energy's gradient, 6 runs (113 atoms): 3,272 to 5,153 s each on 4 vCPUs (AMD EPYC, Intel Xeon).", "r²SCAN relaxation of the glass in our DFT code, 6 runs (113 atoms): 91 to 219 s each on 16 vCPUs (AMD EPYC).", "levels of the glass in our DFT code, once with HSE06 and twice with dielectric-dependent PBE0, 6 runs (113 atoms): 243 to 772 s each on 16 vCPUs (AMD EPYC, Intel Xeon)."]}